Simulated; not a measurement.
{"formula": "Ca5MgTe6", "space_group": "C2/m", "property": "orbital make-up of the electronic states", "method": {"name": "r²SCAN+rVV10, with Löwdin's projections of the states", "program": "our DFT code", "known_error": "In our tests on 61 crystals, our DFT code and VASP agreed within 0.05 eV on a centre and 1 point on a share nine times in ten, but another choice of orbitals often changes a share by 10 to 60% of itself, and typically moves a centre by 0.1 eV, or by 0.3 for an early metal's d and 0.7 for a metal's p."}, "notes": ["Our DFT code projects the states on free atoms' orbitals, made orthogonal by Löwdin's method, and our own script averages over energy, so counts and shares are approximate.", "A shell's centre is the mean energy of the middle 80% of its filled states, over all its element's atoms, and its marks are the means around their 10% and 90% points. Its count includes its share of the bonds, so a formally empty shell has one too.", "Energies are from the valence-band top, and states are counted down to −17 eV. A shell may have gaps between its marks, so its centre is a mean and needn't be a level. Weight in a distant band can pull a mark far out, and the centre too.", "The shares of the highest filled and the lowest empty state are means over any states that are degenerate with them. Those within 0.3 eV can differ, since a flatter band nearby can outweigh that state.", "The rest of the states lies in shells that aren't named, such as most elements' outer s, or in no orbital, as between the atoms. Most metals' empty p shells aren't projected on, so their neighbours' counts and shares take in part of that weight.", "The empty d shell of Ca is projected on for the shares, and not for the counts.", "The d shell of Ca is wide enough to take in part of the neighbours' states, so its weight in the filled states can be too high.", "These states are calculated without spin–orbit coupling, which would split Te 5p.", "The remaining notes are on the crystal's structure and ground state.", "The gap in r²SCAN+rVV10 is typically 20 to 30% too narrow, by our tests.", "With spin–orbit coupling a gap in r²SCAN+rVV10 is usually too narrow, so it needn't be nearer the real one than the gap without."], "structure": {"cell": {"a": 7.693, "b": 13.328, "c": 7.691, "beta": 109.49}, "sites": [["Ca", "2a", 0, 0, 0], ["Ca", "4g", 0, 0.3307, 0], ["Ca", "4h", 0, 0.166, 0.5], ["Mg", "2d", 0, 0.5, 0.5], ["Te", "4i", 0.2592, 0, 0.7438], ["Te", "8j", 0.2425, 0.3384, 0.7435]], "relaxed_in": "r²SCAN+rVV10", "starting_structure": "a calculated one from the Alexandria database"}, "values": {"filled_shells": {"Te 5s": {"electrons_per_atom": 1.8, "centre_eV": -10.18, "lower_mark_eV": -10.5, "upper_mark_eV": -9.9}, "Te 5p": {"electrons_per_atom": 5.4, "centre_eV": -1.73, "lower_mark_eV": -3.1, "upper_mark_eV": -0.8}}, "shares_within_0.3_eV_of_the_valence_band_top_percent": {"Te 5p": 94, "Ca 3d": 5, "the rest": 1}, "shares_within_0.3_eV_of_the_conduction_band_bottom_percent": {"Ca 3d": 86, "Te 5p": 2, "the rest": 12}, "shares_of_the_highest_filled_state_percent": {"Te 5p": 98, "the rest": 1}, "shares_of_the_lowest_empty_state_percent": {"Ca 3d": 89, "the rest": 11}}, "ground_state": {"method": "r²SCAN+rVV10", "program": "our DFT code", "energy_above_hull_meV_per_atom": 21, "magnetic_order": "none"}, "run_times": {"this_property": ["Our DFT code, r²SCAN+rVV10 single point with density of states, 2 runs (12 atoms, 4×4×4 k-mesh, 648-point k-mesh for the density of states): 39 to 41 s each on 16 vCPUs (AMD EPYC).", "Of these, the runs added for the analysis of the shells (methods run: r²SCAN+rVV10) used 11 vCPU-minutes.", "Of these, the runs added for the analysis of the band edges (methods run: r²SCAN+rVV10) used 10 vCPU-minutes.", "A calculation may also rest on runs that weren't added for it."]}}